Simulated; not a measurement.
{"subject": "A step of wet etching: the Si–Ge bond of SiH(OH)₂–GeH₃, attacked in water by F⁻ with NH₄⁺, with 3 further water molecules", "context": "The cluster is a free molecule that stands for one site of SiGe, with no lattice to hold it. The etchant is met in ammonium fluoride. Clusters and etchants are crossed systematically, so this needn't be a workable etch, and one step's rate isn't a film's etch rate.", "cluster_smiles": "O[SiH:1](O)[GeH3:2]", "etchant_smiles": "[F-:3].[NH4+]", "numbered_atoms": "1 is the centre, 2 leaves it, and 3 or an atom like it attacks. Protons on N, O, S and halogens are free to move, so the names are of the starting forms.", "total_charge": 0, "method": {"search": "A learned potential (OrbMol-v2), with a correction for the solvent that we fitted to DFT, searched at random for the complexes, intermediates and saddles, with protons passing directly or by way of the other molecules. It kept only paths on which the named etchant breaks the named bond, though a water may bind the centre too, and which leave the cluster's other bonds whole. So an attack by another of the molecules, on another bond or on a capping group may be faster. Most of that search ran on a quicker network that we taught to copy the potential, which then refined the lowest. All structures are closed shells, so no path by way of radicals, or of the solid's own electrons and holes, was searched.", "structures_and_vibrations": "B3LYP-D4 in PySCF, in a C-PCM continuum of water with SMD's radii (but at least 2 Å for metals), then converged the lowest candidates, followed each saddle downhill to both its ends by relaxations in short steps, and gave the vibrations, by differences of its forces. Its basis is def2-SVP on H to F, and def2-TZVP on heavier atoms without the main groups' f functions, with diffuse functions on N, chalcogens and halogens. Every structure, vibration and energy here is from DFT or beyond. ", "energies": "Final energies are single points by PySCF, in the def2-TZVPD basis with density fitting, in SMD's continuum of water at 25 °C, with SMD18's radii for Br and I and at least 2 Å for each metal. Elements past Kr have def2's scalar-relativistic core potentials, and there is no other relativity, no spin–orbit coupling and no counterpoise correction. The second continuum is C-PCM, with 1.2 times the van der Waals radii (1.32 Å for H, and at least 2.4 Å for metals) and no surface tensions. The values in a vacuum are on the same structures. There most ions with two or more negative charges don't bind their last electrons, which only the basis holds in. CCSD(T) is a composite estimate of its basis limit in a vacuum, with ωB97M-V's solvation energy added: Hartree–Fock in quadruple zeta, MP2's correlation extrapolated from triple and quadruple zeta (both by PySCF), and Psi4's DLPNO-CCSD(T) less its local MP2 in triple zeta, with its normal cut-offs, but for a tight one on pairs and looser ones on triples. The bases are jun-cc-pV(n+d)Z for H, B to F and Al to Cl, cc-pwCVnZ for the d block, and aug-cc-pwCVnZ less its highest diffuse shell for the heavier p block, with core potentials from Cu on. The d block's outer cores and the heavier p block's d shells are correlated, and other cores are frozen. On 14 small reactions of ours, the local approximation was 0.014 eV (0.6% of their mean size) from canonical CCSD(T) on average, and at most 0.04 eV (3%), and bound every complex a little too weakly.", "charges_and_bond_orders": "Charges, Wiberg's bond orders (both in intrinsic atomic orbitals) and frontier levels are ωB97M-V's in SMD. Atoms are numbered by their lines in that point's own structure, and angles are in degrees.", "free_energies": "A free energy adds to each method's energy the zero-point and thermal terms of a rigid rotor and harmonic oscillator, with Grimme's free-rotor entropy for soft modes, at 1 mol/L. Each state is the lowest arrangement that was found for it, with no symmetry number or entropy of conformers, so values are for one bond. Changes of conformer and of hydrogen bonds, the moves of protons away from an intermediate's centre or within the reactants' and products' complexes, and a metal's uptake of water are all taken to be fast.", "barriers_and_rates": "The barrier is the largest rise in free energy along the path, from the separate reactants, their complex, or any intermediate that is reached before that rise's top. B3LYP-D4, with estimated thermal terms, judges which minima off the path are so reached. But where such a minimum seemed deep enough to raise the barrier, and its way in lay within about 30 kJ/mol of that top, ωB97M-V at 25 °C settles it for all methods. Every method's barrier is along the path that is lowest by ωB97M-V, which needn't be its own lowest. Rates are Eyring's, with no tunnelling or recrossing. The continuum is that of pure water at 25 °C at every temperature, which is a rough stand-in for a hot or concentrated bath, and its own entropy is counted in the energy. Bringing molecules together costs a gas's entropy here, so a barrier from the separate reactants probably grows too fast with temperature, by roughly 15 kJ/mol in 100 K, and these rates give no reliable activation energy."}, "known_errors": "These calculations missed their check against measurements, in every method. On 31 measured rates of molecules in water, ωB97M-V's barriers are 13 kJ/mol (17%) off on average, which is over a hundredfold in rate. It orders 49 of 53 clearly different pairs of molecules' rates rightly, but its differences are about as far off as the measured ones are large. Against 19 etch rates of Si, Ge and their compounds, each taken as one site's barrier, it's 27 kJ/mol (30%) off, and orders only 16 of 21 clear pairs rightly, so it doesn't predict selectivities. Its 22 activation energies are 30 kJ/mol (51%) too low on average. No molecule tested an oxidation, fluoride's attack on Si, or any bond of Si or Ge but Si–O, and nothing tested HfO₂, ZrO₂, a low-k film or any III–V compound but AlN. For bonds of Ge, ωB97M-V rightly makes SiGe slower than Si in TMAH, but with a barrier 40 kJ/mol (46%) too high. That of Ge in H₂O₂ is 57 (83%) too high, which wrongly makes it slower than Si there, though it really etches far faster. In our own tests, three new searches in place of the one, with an earlier and less thorough way of following them up, moved 102 barriers by 4 kJ/mol (6%) on average, 13 of them by over 10, and by at most 26. Converging and vibrating the structures again in a triple-zeta basis on every atom moved 21 smaller cases' barriers by 1.2 kJ/mol (1.4%) on average, and by at most 4. The forces leave out the grid's response. Adding it, on a finer grid, moved 34 structures' free energies by 0.3 kJ/mol on average (0.4% of a typical barrier), and by at most 3.", "separate_reactants": {"about": "The zero of every level is the cluster alone at 1 mol/L, and the etchant together with its waters at 1 mol/L, each in the continuum. That leaves out the coming together of F⁻ and NH₄⁺ from a dilute bath, whose free energy is −6 kJ/mol by ωB97M-V at 1 mol/L, from three waters round each. The etchant's waters are arranged as in a further search, for forms with fewer hydrogen bonds, whose softer vibrations lower the free energy. ", "cluster": {"centre": "Si2", "centre's_charge": 1.28, "centre's_neighbours": [{"atoms": "Si2–Ge4", "group": "GeH₃, which leaves", "length_ang": 2.392, "bond_order": 0.92, "charge": 0.14}, {"atoms": "Si2–O1", "group": "OH", "length_ang": 1.658, "bond_order": 0.75, "charge": -0.91, "hydrogen_bonds_accepted": 0, "angle_from_the_leaving_atom": 110}, {"atoms": "Si2–O3", "group": "OH", "length_ang": 1.658, "bond_order": 0.75, "charge": -0.91, "hydrogen_bonds_accepted": 0, "angle_from_the_leaving_atom": 111}, {"atoms": "Si2–H6", "group": "H", "length_ang": 1.477, "bond_order": 0.89, "charge": -0.18, "angle_from_the_leaving_atom": 115}], "highest_filled_eV": -9.667, "lowest_empty_eV": 0.887}, "etchant_with_its_waters": {"molecules": "F⁻ + NH₄⁺ + 3 H₂O", "highest_filled_eV": -11.274, "imaginary_modes_counted_as_real_per_cm": ["50i", "33i", "23i", "15i"]}}, "mechanism": "associative: the centre takes a new group, and the bond breaks afterwards", "lowest_path_found": [{"point": "the reactants' complex", "molecules": "GeSiH₆O₂ + F⁻ + NH₄⁺ + 3 H₂O", "free_energy_at_25_C_kJ_per_mol": {"ωB97M-V": 24.0, "PBE0-D3(BJ)": 13.2, "r²SCAN-D4": 13.2, "LC-ωPBE-D3(BJ)": 24.5, "ωB97M-V in C-PCM": 17.7}, "energy_without_thermal_terms_by_ωB97M-V_kJ_per_mol": -56.0, "centre": "Si2", "centre's_charge": 1.27, "centre's_neighbours": [{"atoms": "Si2–Ge4", "group": "GeH₃, which leaves", "length_ang": 2.398, "bond_order": 0.91, "charge": 0.13}, {"atoms": "Si2–O1", "group": "OH", "length_ang": 1.645, "bond_order": 0.79, "charge": -0.94, "hydrogen_bonds_accepted": 0, "angle_from_the_leaving_atom": 111}, {"atoms": "Si2–O3", "group": "OH", "length_ang": 1.655, "bond_order": 0.74, "charge": -0.92, "hydrogen_bonds_accepted": 1, "angle_from_the_leaving_atom": 110}, {"atoms": "Si2–H11", "group": "H", "length_ang": 1.482, "bond_order": 0.88, "charge": -0.19, "angle_from_the_leaving_atom": 113}]}, {"point": "saddle 1", "what": "Between the two ends of its descents, Si2–F5 forms.", "unstable_mode_per_cm": "78i", "that_mode_mostly_changes": ["Si2–F5"], "free_energy_at_25_C_kJ_per_mol": {"ωB97M-V": 43.4, "PBE0-D3(BJ)": 44.3, "r²SCAN-D4": 42.5, "LC-ωPBE-D3(BJ)": 49.4, "ωB97M-V in C-PCM": 37.8}, "energy_without_thermal_terms_by_ωB97M-V_kJ_per_mol": -31.8, "centre": "Si2", "centre's_charge": 1.29, "centre's_neighbours": [{"atoms": "Si2–Ge4", "group": "GeH₃, which leaves", "length_ang": 2.391, "bond_order": 0.9, "charge": 0.12}, {"atoms": "Si2–O1", "group": "OH", "length_ang": 1.7, "bond_order": 0.67, "charge": -0.94, "hydrogen_bonds_accepted": 0, "angle_from_the_leaving_atom": 103}, {"atoms": "Si2–O3", "group": "OH", "length_ang": 1.674, "bond_order": 0.71, "charge": -0.92, "hydrogen_bonds_accepted": 0, "angle_from_the_leaving_atom": 116}, {"atoms": "Si2–F5", "group": "F", "length_ang": 2.23, "bond_order": 0.19, "charge": -0.66, "hydrogen_bonds_accepted": 2, "angle_from_the_leaving_atom": 81}, {"atoms": "Si2–H11", "group": "H", "length_ang": 1.476, "bond_order": 0.86, "charge": -0.21, "angle_from_the_leaving_atom": 119}], "other_imaginary_modes_counted_as_real_per_cm": ["12i"]}, {"point": "intermediate 1", "what": "an adduct", "molecules": "GeSiH₆O₂F⁻ + NH₄⁺ + 3 H₂O", "free_energy_at_25_C_kJ_per_mol": {"ωB97M-V": 36.2, "PBE0-D3(BJ)": 38.0, "r²SCAN-D4": 35.3, "LC-ωPBE-D3(BJ)": 44.0, "ωB97M-V in C-PCM": 27.1}, "energy_without_thermal_terms_by_ωB97M-V_kJ_per_mol": -47.9, "centre": "Si2", "centre's_charge": 1.31, "centre's_neighbours": [{"atoms": "Si2–Ge4", "group": "GeH₃, which leaves", "length_ang": 2.408, "bond_order": 0.88, "charge": 0.11}, {"atoms": "Si2–O1", "group": "OH", "length_ang": 1.769, "bond_order": 0.56, "charge": -0.91, "hydrogen_bonds_accepted": 1, "angle_from_the_leaving_atom": 89}, {"atoms": "Si2–O3", "group": "OH", "length_ang": 1.705, "bond_order": 0.67, "charge": -0.88, "hydrogen_bonds_accepted": 1, "angle_from_the_leaving_atom": 122}, {"atoms": "Si2–F5", "group": "F", "length_ang": 1.832, "bond_order": 0.39, "charge": -0.65, "hydrogen_bonds_accepted": 1, "angle_from_the_leaving_atom": 89}, {"atoms": "Si2–H11", "group": "H", "length_ang": 1.488, "bond_order": 0.85, "charge": -0.23, "angle_from_the_leaving_atom": 122}]}, {"point": "saddle 2", "what": "Between the two ends of its descents, Si2–Ge4 breaks.", "unstable_mode_per_cm": "99i", "that_mode_mostly_changes": ["Si2–Ge4"], "free_energy_at_25_C_kJ_per_mol": {"ωB97M-V": 40.7, "PBE0-D3(BJ)": 44.5, "r²SCAN-D4": 40.2, "LC-ωPBE-D3(BJ)": 65.9, "ωB97M-V in C-PCM": 33.2}, "energy_without_thermal_terms_by_ωB97M-V_kJ_per_mol": -39.6, "centre": "Si2", "centre's_charge": 1.6, "centre's_neighbours": [{"atoms": "Si2–Ge4", "group": "GeH₃, which leaves", "length_ang": 3.049, "bond_order": 0.33, "charge": -0.3}, {"atoms": "Si2–O1", "group": "OH", "length_ang": 1.665, "bond_order": 0.71, "charge": -0.89, "hydrogen_bonds_accepted": 1, "angle_from_the_leaving_atom": 83}, {"atoms": "Si2–O3", "group": "OH", "length_ang": 1.648, "bond_order": 0.74, "charge": -0.89, "hydrogen_bonds_accepted": 1, "angle_from_the_leaving_atom": 88}, {"atoms": "Si2–F5", "group": "F", "length_ang": 1.659, "bond_order": 0.54, "charge": -0.63, "hydrogen_bonds_accepted": 0, "angle_from_the_leaving_atom": 176}, {"atoms": "Si2–H11", "group": "H", "length_ang": 1.467, "bond_order": 0.84, "charge": -0.21, "angle_from_the_leaving_atom": 79}]}, {"point": "intermediate 2", "what": "an intermediate with the bond broken and a new group on the centre", "molecules": "SiH₃O₂F + GeH₃⁻ + NH₄⁺ + 3 H₂O", "free_energy_at_25_C_kJ_per_mol": {"ωB97M-V": 17.1, "PBE0-D3(BJ)": 19.0, "r²SCAN-D4": 12.3, "LC-ωPBE-D3(BJ)": 44.5, "ωB97M-V in C-PCM": 7.8}, "energy_without_thermal_terms_by_ωB97M-V_kJ_per_mol": -58.6, "centre": "Si2", "centre's_charge": 1.73, "centre's_neighbours": [{"atoms": "Si2–Ge4", "group": "GeH₃, which leaves", "length_ang": 4.181, "bond_order": 0, "charge": -0.37}, {"atoms": "Si2–O1", "group": "OH", "length_ang": 1.627, "bond_order": 0.79, "charge": -0.91, "hydrogen_bonds_accepted": 1, "angle_from_the_leaving_atom": 95}, {"atoms": "Si2–O3", "group": "OH", "length_ang": 1.632, "bond_order": 0.76, "charge": -0.91, "hydrogen_bonds_accepted": 1, "angle_from_the_leaving_atom": 46}, {"atoms": "Si2–F5", "group": "F", "length_ang": 1.619, "bond_order": 0.62, "charge": -0.59, "hydrogen_bonds_accepted": 0, "angle_from_the_leaving_atom": 149}, {"atoms": "Si2–H11", "group": "H", "length_ang": 1.465, "bond_order": 0.86, "charge": -0.2, "angle_from_the_leaving_atom": 83}]}, {"point": "saddle 3", "what": "Between the two ends of its descents, H12 moves from O3 to Ge4.", "unstable_mode_per_cm": "1270i", "that_mode_mostly_changes": ["O3–H12", "Ge4–H12"], "free_energy_at_25_C_kJ_per_mol": {"ωB97M-V": 27.9, "PBE0-D3(BJ)": 24.3, "r²SCAN-D4": 11.7, "LC-ωPBE-D3(BJ)": 47.7, "ωB97M-V in C-PCM": 17.0}, "energy_without_thermal_terms_by_ωB97M-V_kJ_per_mol": -38.5, "centre": "Si2", "centre's_charge": 1.71, "centre's_neighbours": [{"atoms": "Si2–Ge4", "group": "GeH₃, which leaves", "length_ang": 4.127, "bond_order": 0, "charge": -0.13}, {"atoms": "Si2–O1", "group": "OH", "length_ang": 1.645, "bond_order": 0.73, "charge": -0.93, "hydrogen_bonds_accepted": 1, "angle_from_the_leaving_atom": 100}, {"atoms": "Si2–O3", "group": "OH", "length_ang": 1.604, "bond_order": 0.88, "charge": -0.99, "hydrogen_bonds_accepted": 1, "angle_from_the_leaving_atom": 41}, {"atoms": "Si2–F5", "group": "F", "length_ang": 1.627, "bond_order": 0.6, "charge": -0.6, "hydrogen_bonds_accepted": 0, "angle_from_the_leaving_atom": 77}, {"atoms": "Si2–H11", "group": "H", "length_ang": 1.473, "bond_order": 0.84, "charge": -0.22, "angle_from_the_leaving_atom": 147}], "other_changing_bonds": [{"atoms": "O3–H12", "length_ang": 1.243, "bond_order": 0.39}, {"atoms": "Ge4–H12", "length_ang": 1.857, "bond_order": 0.54}]}, {"point": "the products' complex", "molecules": "SiH₂O₂F⁻ + GeH₄ + NH₄⁺ + 3 H₂O", "free_energy_at_25_C_kJ_per_mol": {"ωB97M-V": -67.5, "PBE0-D3(BJ)": -58.3, "r²SCAN-D4": -71.1, "LC-ωPBE-D3(BJ)": -55.2, "ωB97M-V in C-PCM": -71.7}, "energy_without_thermal_terms_by_ωB97M-V_kJ_per_mol": -135.9, "centre": "Si2", "centre's_charge": 1.67, "centre's_neighbours": [{"atoms": "Si2–Ge4", "group": "GeH₄, which leaves", "length_ang": 4.337, "bond_order": 0, "charge": 0.38}, {"atoms": "Si2–O1", "group": "OH", "length_ang": 1.642, "bond_order": 0.76, "charge": -0.95, "hydrogen_bonds_accepted": 0}, {"atoms": "Si2–O3", "group": "O", "length_ang": 1.584, "bond_order": 0.98, "charge": -1.08, "hydrogen_bonds_accepted": 2}, {"atoms": "Si2–F5", "group": "F", "length_ang": 1.645, "bond_order": 0.56, "charge": -0.62, "hydrogen_bonds_accepted": 0}, {"atoms": "Si2–H11", "group": "H", "length_ang": 1.478, "bond_order": 0.83, "charge": -0.24}]}], "barrier": {"at_25_C_kJ_per_mol": {"ωB97M-V": 43.4, "PBE0-D3(BJ)": 44.5, "r²SCAN-D4": 42.5, "LC-ωPBE-D3(BJ)": 65.9, "ωB97M-V in C-PCM": 37.8}, "range_over_the_methods_kJ_per_mol": 28.1, "that_range_as_percent_of_ωB97M-V's_barrier": 65, "by_ωB97M-V_it_runs": "from the separate reactants to saddle 1", "its_parts_by_ωB97M-V_kJ_per_mol": {"energy_in_a_vacuum": -103.5, "the_continuum": 71.7, "zero_point_energy": 13.3, "thermal_enthalpy": -5.3, "minus_T_times_entropy": 67.2}, "the_same_rise_by_the_structures'_B3LYP-D4_kJ_per_mol": 51.1}, "rates": [{"celsius": 25, "barrier_by_ωB97M-V_kJ_per_mol": 43.4, "log10_of_the_rate_per_second_with_1_mol_per_L_of_etchant_with_its_parts_together": {"ωB97M-V": 5.2, "PBE0-D3(BJ)": 5.0, "r²SCAN-D4": 5.4, "LC-ωPBE-D3(BJ)": 1.2, "ωB97M-V in C-PCM": 6.2}}, {"celsius": 80, "barrier_by_ωB97M-V_kJ_per_mol": 55.1, "log10_of_the_rate_per_second_with_1_mol_per_L_of_etchant_with_its_parts_together": {"ωB97M-V": 4.7, "PBE0-D3(BJ)": 4.5, "r²SCAN-D4": 4.8, "LC-ωPBE-D3(BJ)": 1.3, "ωB97M-V in C-PCM": 5.5}}], "net_reaction": {"about": "That bond's reaction with the neutral reagent, between separate molecules in the continuum with no explicit water, each at 1 mol/L but for water, which is pure. Against eight measured equilibria, ωB97M-V's net reactions are 28 kJ/mol (109%) too favourable for the four in which HF replaces a borate's OH, and 6 (47%) off on average for the rest. Against the NBS tables (Wagman et al., J. Phys. Chem. Ref. Data 11, Suppl. 2, 1982), ωB97M-V in SMD hydrates a lone HF 14 kJ/mol (43%) too weakly, and a water 4 kJ/mol (16%) too strongly, which by itself makes the side with HF too high.", "smiles": "F + O[SiH](O)[GeH3] >> O[SiH](O)F + [GeH4]", "free_energy_at_25_C_kJ_per_mol": {"ωB97M-V": -149.4, "PBE0-D3(BJ)": -131.7, "r²SCAN-D4": -147.5, "LC-ωPBE-D3(BJ)": -139.3, "CCSD(T)": -146.2, "ωB97M-V in C-PCM": -151.3}, "energy_without_thermal_terms_by_ωB97M-V_kJ_per_mol": -141.1}, "starts_in_the_search": 9580, "series": ["Si–GeH₃, with H or OH on the centre, in which what changes is the number of OH groups on the centre", "SiH(OH)₂–GeH₃ with each etchant"], "structures_ang": {"the separate cluster": ["O -0.442 -1.701 1.087", "Si 0.398 -0.875 -0.080", "O 1.960 -0.558 0.377", "Ge -0.744 1.148 -0.652", "H -0.823 -1.207 1.831", "H 0.532 -1.844 -1.187", "H 2.138 0.203 0.952", "H -0.826 2.081 0.575", "H -0.011 1.902 -1.780", "H -2.182 0.850 -1.123"], "the reactants' complex": ["O -1.096 -0.994 -1.966", "Si -0.093 0.303 -2.097", "O -0.558 1.511 -1.065", "Ge 2.176 -0.333 -1.652", "F -1.132 -1.096 2.121", "N -2.525 0.716 0.860", "O 1.245 -0.068 2.230", "O 1.044 2.267 0.886", "O -0.648 -2.622 0.095", "H -0.950 -1.620 -1.199", "H -0.288 0.796 -3.481", "H 0.082 1.822 -0.354", "H 2.264 -1.253 -0.413", "H 3.090 0.885 -1.397", "H 2.768 -1.119 -2.844", "H -1.989 -0.027 1.412", "H -3.367 0.305 0.445", "H 0.332 -0.476 2.207", "H -2.802 1.485 1.478", "H 1.780 -0.631 1.649", "H 0.308 -2.780 0.102", "H 1.161 1.426 1.405", "H 1.930 2.490 0.561", "H -1.909 1.081 0.105", "H -0.824 -2.067 0.909"], "saddle 1": ["O -3.387 -1.040 -2.189", "Si -1.818 -0.510 -1.807", "O -1.858 1.007 -2.515", "Ge -1.820 -0.566 0.584", "F 0.300 0.086 -1.442", "N 1.037 2.192 -0.010", "O 1.758 -1.509 2.060", "O 2.148 1.178 2.369", "O 1.955 -1.750 -0.643", "H -4.120 -0.568 -1.766", "H -1.090 -1.566 -2.537", "H -1.013 1.474 -2.429", "H -1.134 0.648 1.248", "H -1.093 -1.828 1.111", "H -3.257 -0.632 1.164", "H 1.447 1.853 0.894", "H 1.731 2.751 -0.515", "H 0.220 2.779 0.187", "H 0.741 1.363 -0.598", "H 1.826 -1.643 1.078", "H 0.827 -1.694 2.261", "H 1.660 1.457 3.158", "H 1.996 0.199 2.304", "H 1.305 -1.077 -0.987", "H 1.638 -2.603 -0.977"], "intermediate 1": ["O 1.869 1.706 0.573", "Si 0.200 1.935 0.036", "O 0.514 1.215 -1.477", "Ge -0.544 0.644 1.928", "F -1.549 2.106 -0.482", "N -1.146 -2.276 -0.510", "O -2.893 -0.138 -1.085", "O 2.939 -0.761 0.899", "O 1.369 -1.397 -1.315", "H 2.521 2.221 0.072", "H 0.259 3.422 0.075", "H -0.255 1.223 -2.066", "H -0.053 1.252 3.270", "H 0.012 -0.803 1.919", "H -2.080 0.502 2.066", "H -0.171 -1.996 -0.800", "H -1.437 -3.115 -1.022", "H -1.812 -1.490 -0.709", "H -1.154 -2.477 0.496", "H -2.452 0.709 -0.842", "H -3.692 -0.172 -0.537", "H 2.584 0.165 0.814", "H 3.885 -0.686 0.702", "H 1.982 -1.332 -0.545", "H 1.103 -0.457 -1.461"], "saddle 2": ["O -1.316 1.271 -1.379", "Si -1.616 -0.367 -1.369", "O -1.177 -1.225 -0.032", "Ge 1.275 -0.550 -2.319", "F -3.216 -0.218 -0.955", "N 1.626 1.131 1.058", "O -2.023 -0.182 2.399", "O -0.975 2.158 1.332", "O 1.351 -1.715 0.885", "H -0.417 1.491 -1.672", "H -1.794 -1.082 -2.637", "H -0.234 -1.415 0.185", "H 1.583 -0.703 -3.873", "H 2.395 0.549 -2.015", "H 2.145 -1.801 -1.838", "H 1.428 -2.351 1.614", "H 2.270 1.475 1.778", "H 0.669 1.546 1.202", "H 1.978 1.403 0.133", "H -2.988 -0.225 2.479", "H -1.816 -0.647 1.556", "H -1.414 1.413 1.807", "H -1.218 2.008 0.395", "H 1.912 -2.059 0.167", "H 1.571 0.092 1.097"], "intermediate 2": ["O -1.877 0.967 0.795", "Si -1.417 2.087 -0.291", "O 0.111 1.898 -0.832", "Ge 0.421 -0.645 -2.866", "F -1.398 3.533 0.438", "N 1.126 -1.876 0.619", "O -0.284 0.541 2.858", "O 1.812 0.838 1.116", "O -1.611 -1.734 -0.054", "H -1.316 0.816 1.618", "H -2.420 2.130 -1.358", "H 0.263 1.161 -1.522", "H -0.883 -1.580 -2.771", "H 0.583 -0.806 -4.445", "H 1.441 -1.818 -2.487", "H -1.822 -0.815 0.214", "H 1.315 -2.469 1.434", "H 0.096 -1.855 0.418", "H 1.465 -0.907 0.801", "H -0.348 1.232 3.535", "H 0.578 0.696 2.405", "H 2.702 1.213 1.199", "H 1.361 1.337 0.398", "H -1.509 -1.688 -1.023", "H 1.614 -2.257 -0.200"], "saddle 3": ["O 1.983 -1.003 0.304", "Si 2.339 0.333 -0.588", "O 1.059 1.026 -1.263", "Ge -0.822 2.761 0.485", "F 2.991 1.327 0.522", "N -0.231 -0.618 2.118", "O -0.875 -0.739 -1.965", "O 0.542 -2.860 -0.962", "O -2.383 -0.613 0.326", "H 1.518 -1.755 -0.165", "H 3.408 0.051 -1.561", "H 0.318 1.748 -0.575", "H -0.676 2.524 2.041", "H -2.377 2.521 0.337", "H -0.790 4.337 0.452", "H 0.632 -0.781 1.560", "H -1.065 -0.636 1.476", "H -0.175 0.304 2.566", "H -0.323 -1.341 2.839", "H -1.216 -0.603 -2.861", "H -0.180 -0.043 -1.817", "H -0.029 -2.223 -1.456", "H 1.020 -3.358 -1.643", "H -1.921 -0.643 -0.547", "H -2.747 0.286 0.375"], "the products' complex": ["O 2.559 -1.367 0.799", "Si 2.503 -0.398 -0.525", "O 1.180 -0.483 -1.393", "Ge -0.311 1.634 2.076", "F 2.691 1.138 0.034", "N -0.478 1.559 -1.808", "O -0.894 -1.885 -0.677", "O 0.199 -2.272 1.801", "O -2.812 0.010 -1.187", "H 1.706 -1.673 1.208", "H 3.763 -0.638 -1.260", "H 0.118 2.777 1.138", "H 0.925 1.044 2.773", "H -1.012 0.541 1.256", "H -1.284 2.185 3.135", "H -1.417 1.152 -1.611", "H -0.444 1.911 -2.769", "H 0.252 0.782 -1.661", "H -0.300 2.333 -1.160", "H -0.070 -1.384 -0.992", "H -0.944 -2.686 -1.219", "H -0.309 -2.187 0.956", "H -0.192 -1.611 2.392", "H -2.202 -0.737 -0.964", "H -3.225 0.256 -0.345"]}, "run_times": ["search by a learned potential (OrbMol-v2) plus a model of solvation (25 atoms): 594 s on 32 vCPUs (AMD EPYC).", "convergence of saddles, with the descents to their ends, by B3LYP-D4 in C-PCM water, in PySCF, 3 runs (25 atoms): 489 to 809 s each on 8 vCPUs (AMD EPYC, Intel Xeon).", "relaxation of the lowest candidates by B3LYP-D4 in C-PCM water, in PySCF, 4 runs (25 atoms): 299 to 611 s each on 8 vCPUs (AMD EPYC, Intel Xeon).", "vibrations by B3LYP-D4 in C-PCM water, in PySCF, 7 runs (25 atoms): 626 to 1,298 s each on 16 vCPUs (AMD EPYC, Intel Xeon).", "search by a learned potential (OrbMol-v2) plus a model of solvation, 4 runs (2 to 10 atoms): 11 to 215 s each on 4 vCPUs (AMD EPYC).", "relaxation of the lowest candidates by B3LYP-D4 in C-PCM water, in PySCF, 5 runs (2 to 15 atoms): 12 to 152 s each on 4 vCPUs (AMD EPYC).", "vibrations by B3LYP-D4 in C-PCM water, in PySCF, 5 runs (2 to 15 atoms): 7 to 250 s each on 4 vCPUs (AMD EPYC).", "search by a learned potential (OrbMol-v2) plus a model of solvation (15 atoms): 397 s on 16 vCPUs (AMD EPYC).", "def2-TZVPD single points in PySCF, in four functionals in SMD water, and in ωB97M-V also in C-PCM and a vacuum, 12 runs (2 to 25 atoms): 11 to 1,003 s each on 4 vCPUs (AMD EPYC)."]}